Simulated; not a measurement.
{"formula": "ScVFe4", "space_group": "F-43m", "property": "magnetocrystalline anisotropy and orbital moments", "method": {"name": "r²SCAN with spin–orbit coupling, by second variation with a local stand-in for r²SCAN's exchange–correlation kernel in the spins' response", "program": "dft", "known_error": "We haven't tested its orbital moments against measurements."}, "notes": ["Orbital moments are means over a site's atoms, within atomic spheres, in second variation, and positive where parallel to the atom's spin.", "The finest k-mesh has 512 points, with 57 empty bands and a smearing of 0.1 eV.", "The remaining notes are on the crystal's structure and ground state.", "r²SCAN puts the magnetic metals Cr, Fe and Co too low in energy beside many of their compounds, so one that has been made can seem unstable, most of all where that element is among its competing phases.", "r²SCAN can give a metal moments that are too large, or that the real one lacks, and can choose the wrong order."], "structure": {"cell": {"a": 6.915}, "sites": [["Sc", "4a", 0, 0, 0], ["V", "4c", 0.25, 0.25, 0.25], ["Fe", "16e", 0.6248, 0.6248, 0.6248]], "relaxed_in": "r²SCAN", "starting_structure": "a calculated one from the Alexandria database"}, "values": {"anisotropy_constant_MJ_per_m3": null, "spin_magnetisation_T": 0.89, "orbital_moments_μB": {"spins along a": {"Sc": -0.003, "V": -0.038, "Fe": 0.038}}}, "ground_state": {"method": "r²SCAN", "program": "dft", "energy_above_hull_meV_per_atom": 51, "magnetic_order": "ferrimagnetic"}, "notes_on_the_results": {"notes": ["In the calculated order, spins are parallel out to 2.44 Å, and opposed in all of the Fe–V pairs at 2.87 Å. The real crystal's pattern can be another.", "Spin–orbit coupling is added to the collinear state by second variation. In r²SCAN the spin moments within atomic spheres are Sc −0.45, V −2.43, Fe 2.57 μB.", "The crystal and its order are cubic, so to second order in the coupling no direction is favoured. The fourth-order constant that is left isn't calculated. In a metal it is usually some hundredths of a MJ/m³, but can be much more where an atom has a large orbital moment."]}, "run_times": {"this_property": ["r²SCAN single point with force-theorem magnetic anisotropy (6 atoms, 8×8×8 k-mesh, spin-polarised): 50 s on 4 vCPUs (Intel Xeon)."]}}